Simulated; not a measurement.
{"formula": "CaSiP2", "space_group": "I-42d", "property": "refractive index and optical absorption", "method": {"name": "r²SCAN by independent particles, moved to HSE06's gap, without excitons, local fields, phonons or spin–orbit coupling", "program": "dft", "known_error": "In our tests on 54 crystals with direct gaps over 1.2 eV, it missed the refractive index measured below the gap by 3% on average, while Abbe numbers were about a quarter too high, and absorption near the edge was often only half the measured."}, "notes": ["The onsets share the error of HSE06's gap. In our tests on 150 semiconductors to which it gave 1 to 4 eV, HSE06 missed the measured gap by 0.3 eV on average, and was up to about 1 eV too narrow in ionic ones.", "The remaining notes are on the crystal's structure and ground state.", "The gap in r²SCAN is typically 20 to 30% too narrow, by our tests."], "caution": "The crystal's structure or ground state is in some doubt; see the notes after the results.", "values": {"refractive_index_at_long_wavelengths": 2.91, "electronic_permittivity": 8.47, "refractive_index_at_589_nm": 3.22, "refractive_index_at_589_nm_by_polarisation": {"across c": 3.28, "along c": 3.1}, "birefringence_at_long_wavelengths": 0.175, "birefringence_at_589_nm": 0.183, "abbe_number": null, "onset_of_direct_absorption_at_1_per_μm_eV": 2.81, "onset_above_band_gap_eV": 0.76, "onset_of_direct_absorption_at_10_per_μm_eV": 3.08, "direct_absorption_at_589_nm_per_μm": 0, "efficiency_of_an_ideal_solar_cell_0.5_μm_thick_by_direct_absorption_percent": 5.7}, "structure": {"cell": {"a": 6.594, "c": 7.969}, "sites": [["Ca", "4a", 0, 0, 0], ["Si", "4b", 0, 0, 0.5], ["P", "8d", 0.3278, 0.25, 0.125]], "relaxed_in": "r²SCAN", "starting_structure": "a calculated one from the Alexandria database"}, "ground_state": {"method": "r²SCAN", "program": "dft", "energy_above_hull_meV_per_atom": 27, "magnetic_order": "none"}, "notes_on_the_results": {"notes": ["Every transition is moved up by 0.43 eV, which makes the least direct gap 2.26 eV, as in HSE06. The band gap in HSE06 is 2.05 eV, and without phonons nothing is absorbed between the two.", "The transition across r²SCAN's least direct gap, at Γ, is forbidden or nearly so: its Kane energy 2|p|²/m is under 0.01 eV. The first transition at that point whose mean Kane energy is 1 eV or more lies 1.26 eV higher.", "Direct absorption that is under 1 per μm, but can still matter in a thick piece, begins at the least direct gap of 2.26 eV.", "The polarisations' onsets lie close together: their spread, from where one reaches 1 per μm to where all do, is 0.05 eV.", "Up to 9 eV, the mean ε₂, smoothed by 0.1 eV, has peaks of 17 at 4.1 eV and 17 at 4.7 eV.", "The mean index rises by 0.3114 from 656 to 486 nm, for an Abbe number of 7.1, which doesn't count, since the crystal absorbs at or near those wavelengths.", "Sunlight (AM1.5G) offers 13.5 mA/cm² above the band gap of 2.05 eV, of which a film 500 nm thick on a mirror, with no reflection at its front, absorbs 3.6 by direct transitions. With only the radiative loss of a perfect absorber with that gap, a film's efficiency would be 5.7%.", "The remaining notes are on the crystal's structure and ground state.", "Another structure of this formula, one from the Materials Project in space group P4_12_12, lies 13 meV per atom below the crystal."]}, "run_times": {"this_property": ["HSE06 single point with band energies (8 atoms, 75 k-points, bands at 6 k-points): 13 s on 16 vCPUs (AMD EPYC).", "r²SCAN single point with independent-particle optics (8 atoms, 5×5×5 k-mesh, 68 bands, k·p interpolation between the k-points): 21 s on 4 vCPUs (AMD EPYC).", "r²SCAN single point with independent-particle optics (8 atoms, 5×5×5 k-mesh, 1 k-point for the optics, 24 empty bands): 8 s on 4 vCPUs (AMD EPYC).", "Together these used 5.4 vCPU-minutes."]}}